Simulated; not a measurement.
{"formula": "MgAg3Sn", "space_group": "Cmcm", "property": "plasma frequency and Fermi velocity", "method": {"name": "r²SCAN", "program": "The DFT code and BoltzTraP2 26.3.1", "known_error": "In our tests on 28 metals, its plasma frequencies missed the measured ones by 13% in the median and were mostly too high, most of all in the magnets Fe and FeSn, at 1.7 and 2.6 times the measured."}, "notes": ["BoltzTraP2 interpolated the bands from 3450 irreducible k-points. The sums over the Fermi surface are at 300 K, without spin–orbit coupling. The plasma frequency is Drude's, unscreened. All electrons are taken to have one mean free path λ, which isn't calculated. Correlations that make electrons heavier are left out.", "The remaining notes are on the crystal's structure and ground state.", "r²SCAN puts grey tin, the reference for Sn, about 0.1 eV per atom too far below white tin, the metal (against the real difference in Mehl et al., arXiv:2010.07168). So a metal's formation energy can be about 0.1 eV too high for each Sn atom, as our fit to measured intermetallics also finds, with a wide scatter. That changes its energy above the hull only where elemental Sn is a competing phase."], "values": {"plasma_frequency_eV": 6.08, "rms_fermi_velocity_1e5_m_per_s": 10.0, "resistivity_times_mean_free_path_1e-16_ohm_m2": 14.2, "lowest_plasma_frequency_eV": 5.7, "highest_plasma_frequency_eV": 6.27, "resistivity_times_mean_free_path_along_best_axis_1e-16_ohm_m2": 13.3, "resistivity_times_mean_free_path_along_worst_axis_1e-16_ohm_m2": 15.7}, "structure": {"cell": {"a": 4.283, "b": 20.369, "c": 4.336}, "sites": [["Mg", "4c", 0, 0.1468, 0.25], ["Ag", "4c", 0, 0.5492, 0.25], ["Ag", "4c", 0, 0.7498, 0.25], ["Ag", "4c", 0, 0.9534, 0.25], ["Sn", "4c", 0, 0.3498, 0.25]], "relaxed_in": "r²SCAN", "starting_structure": "a calculated one from the Alexandria database"}, "ground_state": {"method": "r²SCAN", "program": "dft", "energy_above_hull_meV_per_atom": 44, "magnetic_order": "none"}, "notes_on_the_results": {"notes": ["The plasma frequency is 6.27 eV along c, 6.25 along b and 5.70 along a, with a root mean square of 6.08. On their own k-mesh, these sums have 0.27 states per eV and atom at the Fermi level.", "The resistivity times λ is 13.3 × 10⁻¹⁶ Ω m² along c, 13.8 along b and 15.7 along a, with a harmonic mean of 14.2."]}, "run_times": {"this_property": ["r²SCAN single point with band energies, 13 runs (10 atoms, 270 k-points): from 12 s (bands at 85 k-points) to 30 s (bands at 862 k-points) on 16 vCPUs (AMD EPYC), summing to 4.7 min.", "BoltzTraP2, band interpolation and Boltzmann transport, 4 runs (10 atoms, 6 bands): from 17 s (507 irreducible k-points) to 23 s (85 irreducible k-points) on 4 vCPUs, summing to 82 s.", "BoltzTraP2, band interpolation and Boltzmann transport (10 atoms, 6 bands, 3,450 irreducible k-points): 50 s on 32 vCPUs (AMD EPYC).", "Together these used 1.8 vCPU-hours."]}}